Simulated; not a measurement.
{"material": "amorphous Hf₆₇Ti₂₇Zn₆ oxide", "nominal_atomic_percent": {"Hf": 22.79, "O": 65.99, "Ti": 9.18, "Zn": 2.04}, "how_its_cells_were_made": "The learned potential PET-MAD-S 1.6 cooled 6 melts of about 98 atoms (starting temperature 4200 to 4500 K) at 92 to 99 K/ps, with its pressure corrected to DFT's, to 45% of their starting temperature, and then to 300 K in a few ps. VASP, in r²SCAN+rVV10 without spin, then relaxed each glass's atoms and volume at 0 K. Springs kept the hot anions from pairing. So fast a quench leaves more disorder than a real glass has, and the composition may really crystallise or unmix.", "cell": "Number 3 of 6. One cell's values scatter about the glass's.", "atoms_in_the_cell": {"Hf": 22, "O": 64, "Ti": 9, "Zn": 2}, "structure": {"method": "A learned potential's quench, last relaxed in r²SCAN+rVV10 by our DFT code.", "cubic_cell_side_angstrom": 10.596, "positions_angstrom": {"Hf": [[6.38, 9.11, 0.91], [0.81, 6.48, 1.15], [1.86, 8.93, 9.82], [6.29, 2.12, 6.12], [6.21, 3.28, 0.59], [3.26, 3.91, 10.57], [7.85, 4.75, 4.91], [6.64, 1.36, 2.93], [1.88, 1.17, 4.78], [10.31, 9.71, 6.61], [9.33, 1.98, 4.49], [0.89, 3.44, 2.38], [7.74, 7.64, 6.53], [0.17, 5.39, 5.48], [9.35, 8.02, 3.29], [5.6, 6.66, 3.55], [9.26, 0.08, 1.27], [7.28, 4.84, 8.39], [1.8, 8.93, 3.08], [5.22, 8.24, 8.56], [4.24, 0.98, 9.08], [7.5, 0.14, 8.68]], "O": [[9.47, 8.14, 7.71], [6.85, 4.04, 6.57], [7.92, 8.95, 2.21], [4.47, 2.07, 0.19], [2.04, 8.28, 1.18], [3.24, 2.66, 8.59], [5.98, 1.36, 7.98], [9.02, 8.78, 5.23], [7.83, 4.39, 0.53], [4.0, 5.65, 4.22], [2.79, 2.65, 3.41], [3.28, 8.32, 4.47], [0.63, 2.37, 8.59], [8.2, 1.38, 6.26], [0.26, 10.19, 10.54], [9.46, 0.34, 8.12], [10.14, 1.83, 0.79], [6.19, 7.6, 10.23], [0.76, 7.19, 3.13], [3.91, 9.87, 7.92], [2.22, 5.04, 1.4], [10.49, 9.57, 2.62], [1.25, 9.7, 5.14], [9.39, 3.69, 3.14], [2.1, 2.76, 5.99], [5.42, 2.79, 2.42], [6.75, 6.43, 5.22], [8.44, 2.99, 8.48], [5.12, 7.74, 1.97], [7.29, 1.5, 0.96], [1.97, 2.48, 0.8], [7.33, 2.8, 4.34], [0.64, 7.2, 9.79], [9.59, 3.61, 5.8], [9.32, 6.12, 4.28], [8.84, 5.83, 9.33], [4.68, 3.03, 5.34], [5.87, 0.62, 4.72], [5.62, 10.12, 9.82], [6.42, 6.68, 7.83], [5.84, 3.91, 9.29], [6.89, 9.25, 7.56], [9.34, 6.8, 1.59], [2.46, 4.98, 9.15], [0.06, 1.1, 5.92], [3.93, 7.66, 6.86], [3.55, 0.13, 5.58], [1.3, 4.57, 4.09], [8.57, 0.74, 3.15], [2.53, 0.27, 9.97], [4.79, 4.85, 0.84], [10.45, 4.65, 1.09], [5.85, 8.55, 4.42], [1.34, 7.03, 5.89], [8.09, 9.88, 10.4], [2.96, 4.99, 6.47], [3.57, 7.81, 9.69], [8.81, 5.9, 6.73], [0.47, 5.0, 7.53], [5.39, 10.41, 2.31], [7.09, 5.38, 2.99], [2.92, 0.05, 3.07], [1.4, 9.29, 7.72], [0.47, 1.71, 3.44]], "Ti": [[3.26, 3.84, 4.8], [2.06, 3.86, 7.78], [0.88, 1.38, 10.22], [3.08, 6.63, 5.62], [10.11, 6.47, 8.4], [8.76, 5.02, 1.87], [9.64, 2.24, 7.47], [2.86, 9.27, 6.47], [4.73, 9.88, 4.08]], "Zn": [[4.54, 6.68, 0.41], [3.75, 1.54, 2.0]]}}, "density": {"method": "The volume that VASP's r²SCAN+rVV10 gave after the learned potential's quench.", "known_error": "It was 4% from the measured density (root mean square) in 45 oxide glasses and dense films.", "g_per_cm3": 7.7}, "thermal_conductivity": {"method": "Calculated by the harmonic theory of Allen and Feldman, in r²SCAN+rVV10 without spin, by our plane-wave PAW DFT code. That relaxed the cell's atoms again at its volume, to 0.003 eV/Å, and found its force constants by perturbation theory, at 500 eV and Γ. They were interpolated to 4×4×4 wavevectors, with the long-ranged forces of the Born charges. A mode's diffusivity sums its couplings to the others by the heat flux, and we gave that sum's delta function a Gaussian's standard deviation of 1.2 meV, which is four spacings of the lower half of the modes. The modes have Bose–Einstein statistics, and the structure is frozen at every temperature. Anharmonicity, the long free paths of sound waves, any electrons' heat and a film's interfaces are left out.", "known_error": "It usually reads low, and it failed its check on films. For about 55 bulk oxide glasses at room temperature, it gave a median 0.8 of the measured value, and 0.65 to 1.1 for eight in ten. About a quarter of those were measured as diffusivities, which we multiplied by our own heat capacities. For 19 oxide and nitride films the median was 0.8 too, but that range was 0.5 to 1.6, and it predicted the changes between one laboratory's films no better than assuming none. In–Zn and In–Ga–Zn oxides read 0.45 to 0.75, and no oxide of Hf or Zr could be checked. Other temperatures are nearly unchecked, and the cold values can be much lower still, as Si₃N₄'s was at 100 K.", "at_300_k_w_per_m_k": 0.825, "along_x_y_and_z_at_300_k_w_per_m_k": [0.8, 0.863, 0.812], "by_temperature_w_per_m_k": {"100 K": 0.396, "150 K": 0.551, "200 K": 0.672, "250 K": 0.761, "300 K": 0.825, "400 K": 0.906, "500 K": 0.951, "600 K": 0.978}}, "dielectric_response": {"method": "Perturbation theory in r²SCAN+rVV10 by our DFT code, on a shifted 2×2×2 mesh, with the ions' part from the harmonic modes at Γ. One soft mode can dominate that part in a cell.", "known_error": "These weren't themselves checked against measurements. In 356 oxide cells both constants were a median 2% above those of a method in VASP, whose static constant erred by about 25% against measured oxides. That one was 1.6 to 1.8 times too high for five of nine films with much La or Zr, and only 0.4 to 0.6 of the four highest measured constants, those of Nb₂O₅, SrTa₂O₆, LaLuO₃ and a bismuth borate.", "electronic_dielectric_constant": 4.52, "static_dielectric_constant": 19.3, "mean_born_charges_e": {"Hf": 5.09, "O": -2.48, "Ti": 4.65, "Zn": 2.34}}, "run_times": ["r²SCAN+rVV10 relaxation, perturbation theory with a field and Allen–Feldman sums in our DFT code (97 atoms): 786 s on 16 vCPUs (AMD EPYC)."]}